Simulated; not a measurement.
{"formula": "Y3Ag2Al7", "space_group": "R-3m", "property": "orbital make-up of the electronic states", "method": {"name": "r²SCAN, with Löwdin's projections of the states", "program": "our DFT code", "known_error": "In our tests on 61 crystals, our DFT code and VASP agreed within 0.05 eV on a centre and 1 point on a share nine times in ten, but another choice of orbitals often changes a share by 10 to 60% of itself, and typically moves a centre by 0.1 eV, or by 0.3 for an early metal's d and 0.7 for a metal's p."}, "notes": ["Our DFT code projects the states on free atoms' orbitals, made orthogonal by Löwdin's method, and our own script averages over energy, so counts and shares are approximate.", "A shell's centre is the mean energy of the middle 80% of its filled states, over all its element's atoms, and its marks are the means around their 10% and 90% points. Its count includes its share of the bonds, so a formally empty shell has one too.", "Energies are from the Fermi level, and states are counted down to −12 eV, or −17 for Y 4d and Al 3p. A shell may have gaps between its marks, so its centre is a mean and needn't be a level. Weight in a distant band can pull a mark far out, and the centre too.", "Densities of states are of both spins, and are converged to about 5%, except beside narrow peaks and in dips. Those at the Fermi level are averaged over about 0.1 eV, so beside a steep edge they take in its tail.", "The rest of the states lies in shells that aren't named, such as most elements' outer s, or in no orbital, as between the atoms. Most metals' empty p shells aren't projected on, so their neighbours' counts and shares take in part of that weight.", "The d shell of Y is wide enough to take in part of the neighbours' states, so its weight in the filled states and at the Fermi level can be too high."], "structure": {"cell": {"a": 5.536, "c": 26.248}, "sites": [["Y", "3a", 0, 0, 0], ["Y", "6c", 0, 0, 0.1423], ["Ag", "6c", 0, 0, 0.3356], ["Al", "3b", 0, 0, 0.5], ["Al", "18h", 0.1631, 0.8369, 0.2501]], "relaxed_in": "r²SCAN", "starting_structure": "a calculated one from the Materials Cloud three-dimensional crystals database, as copied in the data set Massive Atomic Diversity"}, "values": {"filled_shells": {"Y 4d": {"electrons_per_atom": 2.2, "centre_eV": -1.93, "lower_mark_eV": -5.8, "upper_mark_eV": -0.3}, "Ag 4d": {"electrons_per_atom": 9.7, "centre_eV": -5.94, "lower_mark_eV": -6.8, "upper_mark_eV": -4.8}, "Al 3p": {"electrons_per_atom": 2.4, "centre_eV": -3.28, "lower_mark_eV": -7.4, "upper_mark_eV": -0.8}}, "states_at_the_fermi_level_per_eV_per_atom": 0.35, "mean_states_per_eV_per_atom_in_ranges_from_the_fermi_level": {"−1.5 to 0 eV": 0.45, "−0.3 to 0 eV": 0.41, "0 to 0.3 eV": 0.29, "0 to 1.5 eV": 0.37}, "shares_at_the_fermi_level_percent": {"Y 4d": 54, "Al 3p": 33, "Ag 4d": 2, "the rest": 11}, "states_at_the_fermi_level_per_eV_per_atom_of_its_element": {"Y 4d": 0.76, "Ag 4d": 0.037, "Al 3p": 0.2}}, "ground_state": {"method": "r²SCAN", "program": "our DFT code", "energy_above_hull_meV_per_atom": 0, "magnetic_order": "none"}, "notes_on_the_results": {"notes": ["Within 1.5 eV of the Fermi level the density of states, per eV and atom and averaged over about 0.1 eV, is highest (0.77) at +1.45 eV. Within 1.5 eV of the Fermi level it is lowest (0.15) at +0.70 eV."]}, "run_times": {"this_property": ["Our DFT code, r²SCAN single point with density of states (12 atoms, 8×8×8 k-mesh, 14×14×14 k-mesh for the density of states): 32 s on 16 vCPUs (Intel Xeon)."]}}